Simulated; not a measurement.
{"formula": "NbMoZn4", "space_group": "F-43m", "property": "relaxed structure and formation energy", "method": {"name": "r²SCAN", "program": "dft", "known_error": "On alloys and other crystals with few anions or none in our tests, it missed measured formation enthalpies by 0.05 eV per atom and volumes by 1.5% on average. Its competing phases and elements may have used any of our builds. Put on one zero, their energies agreed within 0.13 meV per atom in nine of ten, but about one magnetic run in fifty ended in another state."}, "notes": ["A learned potential took the relaxation's first steps, and DFT finished it. No distortion of lower symmetry was looked for, except any that an order of spins or orbitals brings, so the crystal may be unstable against one.", "The hull is built from a list of measured and predicted phases of these elements, in the same method. Most of those were relaxed by a learned potential and then loosely by DFT, which in a few left the potential's cell as it was.", "In our tests the cohesive energies of 22 transition metals missed by 0.4 eV per atom on average, and a compound carries its elements' errors in proportion.", "The states at the Fermi level are averaged over about 0.1 eV.", "The formation energy is relative to bcc Nb, bcc Mo and hcp Zn.", "Our list of phases has no other structure of this formula, so none was compared."], "structure": {"cell": {"a": 6.98}, "sites": [["Nb", "4a", 0, 0, 0], ["Mo", "4c", 0.25, 0.25, 0.25], ["Zn", "16e", 0.6246, 0.6246, 0.6246]], "relaxed_in": "r²SCAN", "before_relaxation": {"source": "a calculated one from the Alexandria database", "space_group": "F-43m", "cell": {"a": 7.048}, "sites": [["Nb", "4a", 0, 0, 0], ["Mo", "4c", 0.25, 0.25, 0.25], ["Zn", "16e", 0.6246, 0.6246, 0.6246]]}}, "values": {"formation_energy_eV_per_atom": -0.158, "energy_above_hull_meV_per_atom": 0, "cohesive_energy_eV_per_atom": 3.15, "band_gap_eV": 0.0, "states_at_fermi_level_per_eV_per_atom": 0.43, "unenhanced_sommerfeld_coefficient_mJ_per_K2_per_mol_of_atoms": 1.02, "density_g_per_cm3": 8.8, "volume_Å3_per_atom": 14.17, "magnetic_order": "none", "dimensions_of_bonding": 3, "is_polar": false, "nearest_neighbours_Å": {"Zn–Zn": 2.46, "Mo–Zn": 2.89, "Nb–Zn": 2.89}, "neighbours": {"Nb": "12 Zn at 2.89 Å and 4 Mo at 3.02 Å", "Mo": "12 Zn at 2.89 Å and 4 Nb at 3.02 Å", "Zn": "6 Zn (3 at 2.46 and 3 at 2.48 Å), 3 Mo at 2.89 Å and 3 Nb at 2.89 Å [icosahedron]"}, "lowest_mixture_of_other_formulas": [{"formula": "NbZn3", "space_group": "Pm-3m", "share_of_atoms": 0.667, "formation_energy_eV_per_atom": -0.203, "structure_is_from": "the Materials Project"}, {"formula": "MoZn3", "space_group": "Pm-3m", "share_of_atoms": 0.222, "formation_energy_eV_per_atom": -0.078, "structure_is_from": "OQMD"}, {"formula": "Mo", "share_of_atoms": 0.111}], "energy_above_that_mixture_meV_per_atom": -6}, "notes_on_the_results": {"notes": ["The relaxed crystal is itself among the listed phases, one from Alexandria.", "No lower state came from starting with parallel or opposed spins."]}, "run_times": {"relaxation_and_ground_state": ["The learned potential PET-MAD, first guess at the structure, which DFT may not use (6 atoms): 16 s on 4 vCPUs (AMD EPYC).", "r²SCAN single point, 10 runs: from 5 s (6 atoms, 7×7×7 k-mesh, light settings) to 21 s (12 atoms, 216 k-points, spin-polarised, light settings) on 4 vCPUs (AMD EPYC), summing to 94 s.", "r²SCAN relaxation (6 atoms, 432 k-points, 5 steps): 8 s on 4 vCPUs (AMD EPYC).", "r²SCAN single point with band energies (6 atoms, 8×8×8 k-mesh, bands at 96 k-points): 14 s on 4 vCPUs (AMD EPYC).", "Together these used 8.8 vCPU-minutes."]}}